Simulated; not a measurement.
{"title": "Later ligand exchange, on amorphous SiO₂ with 4.1 OH per nm²: first PO(OMe)₃ binds at O–H and loses OMe as MeOH; and in this step the grafted group loses OMe as MeOH to another O–H", "sort": "later ligand exchange", "process": "Steps of this sort occur in a precursor's half-cycle of atomic layer deposition. These molecules and this surface are one of many combinations that were calculated for comparison, and need not be a working process.", "equation": "O–H* + O–PO(OMe)₂* → (O)₂PO(OMe)* + MeOH", "notation": "A star marks what is bound to the surface. The atoms before a grafted atom count the surface's hydrogens that its ligands have taken, and it may be bonded to more. OMe is methoxo.", "surface": "amorphous SiO₂ with 4.1 OH per nm², carrying the product of O–H* + PO(OMe)₃ → O–PO(OMe)₂* + MeOH. Its P atom is bonded to one O of the face's own", "molecules": ["PO(OMe)₃, trimethyl phosphate", "MeOH, methanol"], "series": [{"series": "on amorphous SiO₂ with 4.1 OH per nm²: first POL₃ binds at O–H and loses L as HL; and in this step the grafted group loses L as HL to another O–H", "what_changes": "the ligand L", "here": "OMe"}], "method": {"slab": "The slab was cut from a glass that the learned potential PET-MAD-S 1.6 quenched from the melt, and that r²SCAN+rVV10 relaxed to zero stress. Its lower part is held, and the cut bonds there are capped with H or OH. That potential chose which silanols to condense, and annealed the top, and r²SCAN+rVV10 then chose among several forms. This is one patch of 1.5 nm² of one glass, whose sites differ from each other and from other patches'. It has strained small rings, and hollows about 5 Å deep. The first exchange was kept to silanols with another Si's within 3.2 Å, so that a second is in reach. For this record DFT relaxed all but the 34 held atoms of the slab's 112 (Si₂₉PC₂H₁₇O₆₃), in a periodic cell of 12.05 by 12.04 Å at 91° (1.45 nm²) that is 27.5 Å high. Any DFT that went into making the slab beforehand, as for its lattice constants, was done in our DFT code, another plane-wave PAW code.", "dft": "Plane-wave PAW DFT in VASP 6.6.1, with a cutoff of 500 eV, the Γ point alone, Gaussian smearing of 0.01 eV and a dipole correction. Each gas is one molecule in a box, at the same cutoff. The PAW datasets are VASP's C_GW_new, H_GW, O_GW_new, P_h and Si, whose projectors are applied in real space on slabs. Structures were converged on r²SCAN+rVV10's own forces, to 0.03 eV/Å unless a doubt says otherwise, by our optimiser, in which a learned potential only chooses the next point. Each energy is then a single point from a fresh start, with its total moment held at a whole number. Where a closed shell on a slab had orbitals that polarise easily, or a narrow gap, a start with opposed moments was tried too, and a triplet if that won, if the gap was narrow or, in r²SCAN+rVV10, if one atom had filled and empty levels close together. A molecule with a small gap was tried at other total moments. Other methods began from r²SCAN+rVV10's moments, and on a slab kept an open shell's total. The lowest state is given, and that search can miss a lower one. The values in HSE06-D3(BJ), rev-vdW-DF2 and RPBE are such single points on r²SCAN+rVV10's structures, and not those methods' own minima or saddles. RPBE has no dispersion term, so can put a state that dispersion binds, as it does a large adsorbed molecule, far too high. Short launches in RPBE start each run, seed its spins, and print the charges of r²SCAN+rVV10's orbitals, which they then hold still. Their energies and forces, of which VASP can warn, aren't used.", "search": "Paths were searched with the potential PET-MAD (PET-MAD-S 1.6, learned from r²SCAN without spin), with D3(BJ) added. From 10 choices of reacting atoms it relaxed 224 poses with the bonds half made, tried to climb from 32 of them to saddles, and drove the bonds from 20 other starts, and found 47 paths, repeats included. The choices were of these sorts: at an OH bonded to one Si, with that group's own hydrogen; at an OH bonded to one Si, whose proton is passed on by an OH bonded to one Si. A second learned potential made 190 further searches for saddles. 9 of the lowest paths were then tried in DFT. The record gives one that runs downhill from the gas if there is one, and otherwise the lowest, preferring those without side reactions. Each saddle has a negative curvature in DFT, and was followed down on both sides. A lower path, or another reaction altogether, may exist.", "clusters": "A value “on a cluster” is the slab's in HSE06-D3(BJ), plus the named method's less HSE06-D3(BJ)'s on CH13O6PSi2, which is cut from each structure around the reacting atoms, with H on its 8 cut bonds. A gas is its own cluster. Those runs are PySCF's, all-electron and scalar-relativistic (X2C), with density fitting and no counterpoise correction. The functionals are in x2c-TZVPPall with added diffuse functions, and the VV10 and rVV10 terms are evaluated on densities that were converged without them. CCSD(T) is on restricted Hartree–Fock orbitals in x2c-TZVPPall, with a frozen core, and without the empty natural orbitals that MP2 and HSE06 hardly fill. MP2 adds those orbitals and the step to x2c-QZVPPall with diffuse functions, without extrapolating. Whatever the cluster leaves out, such as most of a molecule's binding by dispersion, stays the hybrid's. As a test of the cut, the change from r²SCAN+rVV10 to HSE06-D3(BJ) in the barrier differs by 0.02 eV between cluster and slab, or 1% of that value. In six other cases, ωB97M-V's values on a cluster lay a mean 0.07 eV (6%) from its values on the whole slab in our DFT code, mostly binding more, and 0.19 eV (25%) for one adsorption.", "zero_point_terms": "They are harmonic, from the vibrations of 15 atoms at and around the reacting bonds, with all the others held. Each is for r²SCAN+rVV10's own states, and needn't suit a method whose value is between others. DFT's are from central differences of 0.03 Å, which soften the turning of an X–H, so that a free H₂'s or HF's reads up to about 200i cm⁻¹. "}, "known_errors": ["This sort of step missed our check against measurements. Against 4 measured apparent activation energies, of silanes with silica's OH and of water with Al–CH₃, with zero-point terms added, r²SCAN+rVV10 was off by 0.27 eV on average (31% of their mean size), and too low in 2. On the same structures the error was 0.26 eV (30%) in HSE06-D3(BJ), 0.28 eV (33%) in rev-vdW-DF2, 0.48 eV (56%) in RPBE. Of 5 differences over 0.3 eV between those cases, r²SCAN+rVV10 had the right sign in 3, and was off by 0.45 eV (55%) on average. One reference was measured in supercritical CO₂, and one is our slope through two measured rates. No barrier of a metal precursor, or on a nitride, was checked. As a rough test of energies, one molecule's ligand exchanges in r²SCAN+rVV10 released this share of a whole cycle's measured heat, which includes the film's condensation: 72% for Al₂O₃. These checks, and any counts of repeated searches, are from calculations in our DFT code, another code. On our DFT code's structures for 81 cases, VASP's barriers and energies differed from that code's by a mean 0.016 eV in r²SCAN+rVV10 (1.4% of their mean size), by 0.009 eV or less in HSE06-D3(BJ) and RPBE (under 1%), and by 0.031 eV in rev-vdW-DF2 (3%). In the 38 quickest of 64 cases that were repeated whole, r²SCAN+rVV10's values differed by a median 0.013 eV (1%). But three of those searches ended with another path or site, and had values up to fourfold, or 1.5 eV, apart.", "In 97 random steps of this kind, searched with one potential, a second search with twice the tries found a path more than 0.1 eV lower, or one with no barrier, in 16, where barriers averaged 0.9 eV. Three slower ones hadn't ended, and neither search can find a mechanism that wasn't among its routes.", "In our DFT code, a finer k-mesh moved barriers and reaction energies by under 0.01 eV on average (under 1%), and by 0.17 eV at most.", "Energies are electronic ones, extrapolated to no smearing, with no zero-point, thermal or entropy terms and no spin–orbit coupling. They hold for this slab and coverage, and the slab's size wasn't varied for this case."], "reacting_bonds": {"site_and_mechanism": "at an OH bonded to one Si, whose proton is passed on by an OH bonded to one Si", "bonds_to_form": ["H99–O109", "P101–O96", "H97–O98"], "bonds_to_break": ["O98–H99", "P101–O109", "O96–H97"]}, "outcome": "One saddle was found on the path.", "values": [{"quantity": "barrier", "definition": "The energy of the saddle less that of the surface before the step. The path itself starts 0.20 eV above the latter, and no barrier between those two was calculated.", "eV": {"r²SCAN+rVV10": 2.25, "CCSD(T) on a cluster": 2.6, "HSE06-D3(BJ)": 2.43, "rev-vdW-DF2": 2.12, "RPBE": 2.5, "ωB97M-V on a cluster": 2.51}, "agreement": "The slab's 3 methods with dispersion span 0.31 eV, or 14% of r²SCAN+rVV10's value.", "zero_point_term_to_add_eV": {"r²SCAN+rVV10": -0.14}}, {"quantity": "reverse barrier", "definition": "The energy of the saddle less that of the path's end.", "eV": {"r²SCAN+rVV10": 1.77, "CCSD(T) on a cluster": 2.13, "HSE06-D3(BJ)": 1.94, "rev-vdW-DF2": 1.6, "RPBE": 2.12, "ωB97M-V on a cluster": 2.03}, "agreement": "The slab's 3 methods with dispersion span 0.34 eV, or 19% of r²SCAN+rVV10's value.", "zero_point_term_to_add_eV": {"r²SCAN+rVV10": -0.13}}, {"quantity": "reaction energy", "definition": "The energy of the products apart less that of the surface before the step. It's negative where the step releases energy. The surface after was relaxed from this path's end, and may not be in its lowest form.", "eV": {"r²SCAN+rVV10": 0.86, "CCSD(T) on a cluster": 0.81, "HSE06-D3(BJ)": 0.83, "rev-vdW-DF2": 0.84, "RPBE": 0.4, "ωB97M-V on a cluster": 0.83}, "agreement": "The slab's 3 methods with dispersion agree on the sign, and span 0.03 eV, or 3% of r²SCAN+rVV10's value. RPBE, without dispersion, has the same sign as r²SCAN+rVV10.", "zero_point_term_to_add_eV": {"r²SCAN+rVV10": -0.06}}, {"quantity": "reaction energy to the lowest product found", "definition": "The same equation's energy, to the lowest product of a separate search over sites and conformers, which a learned potential proposed and DFT relaxed. No path to that product was calculated. This case's series take this value. Its route or site, before it relaxed: at an OH bonded to one Si, with that group's own hydrogen. In it O96 is bonded to P101 and Si72; P101 is bonded to O102, O100, O109 and O96.", "eV": {"r²SCAN+rVV10": 0.71, "HSE06-D3(BJ)": 0.7, "rev-vdW-DF2": 0.71, "RPBE": 0.3}, "agreement": "The slab's 3 methods with dispersion agree on the sign, and span 0.01 eV, or 1% of r²SCAN+rVV10's value. RPBE, without dispersion, has the same sign as r²SCAN+rVV10."}, {"quantity": "reaction energy before anything leaves", "definition": "The energy of the path's end less that of the surface before the step.", "eV": {"r²SCAN+rVV10": 0.48, "CCSD(T) on a cluster": 0.47, "HSE06-D3(BJ)": 0.5, "rev-vdW-DF2": 0.52, "RPBE": 0.38, "ωB97M-V on a cluster": 0.48}, "agreement": "The slab's 3 methods with dispersion agree on the sign, and span 0.04 eV, or 8% of r²SCAN+rVV10's value. RPBE, without dispersion, has the same sign as r²SCAN+rVV10.", "zero_point_term_to_add_eV": {"r²SCAN+rVV10": -0.01}}, {"quantity": "desorption energy of what leaves", "definition": "The energy of the products apart less that of the path's end. It includes the surface's relaxation afterwards, and no barrier to it was searched for.", "eV": {"r²SCAN+rVV10": 0.38, "CCSD(T) on a cluster": 0.34, "HSE06-D3(BJ)": 0.34, "rev-vdW-DF2": 0.33, "RPBE": 0.02, "ωB97M-V on a cluster": 0.35}, "agreement": "The slab's 3 methods with dispersion agree on the sign, and span 0.05 eV, or 13% of r²SCAN+rVV10's value.", "zero_point_term_to_add_eV": {"r²SCAN+rVV10": -0.05}}], "rate_constants": {"about": "log₁₀ of rates in s⁻¹ over one saddle at one site, by harmonic transition-state theory. Each takes its method's energies, and r²SCAN+rVV10's quantum vibrations of the atoms that the zero-point terms cover, with those under 50 cm⁻¹ raised to that. The spread is that of the methods with dispersion. It isn't the whole error, since tunnelling, other paths, anharmonic motion and the other atoms' entropy are left out. None is given where a barrier is too low for the theory, or from a molecule that the method binds by under 3kT. They haven't been checked against measurements, and aren't rates of growth or etching.", "tables": [{"of": "From the surface before the step over the saddle.", "rates": [{"celsius": 100, "log10_per_second": {"r²SCAN+rVV10": -16.9, "CCSD(T) on a cluster": -21.6, "HSE06-D3(BJ)": -19.3, "rev-vdW-DF2": -15.1, "RPBE": -20.3, "ωB97M-V on a cluster": -20.4}, "spread_in_decades": 6.5}, {"celsius": 200, "log10_per_second": {"r²SCAN+rVV10": -11.0, "CCSD(T) on a cluster": -14.7, "HSE06-D3(BJ)": -12.9, "rev-vdW-DF2": -9.5, "RPBE": -13.6, "ωB97M-V on a cluster": -13.7}, "spread_in_decades": 5.2}, {"celsius": 300, "log10_per_second": {"r²SCAN+rVV10": -7.1, "CCSD(T) on a cluster": -10.1, "HSE06-D3(BJ)": -8.7, "rev-vdW-DF2": -5.9, "RPBE": -9.3, "ωB97M-V on a cluster": -9.4}, "spread_in_decades": 4.2}, {"celsius": 400, "log10_per_second": {"r²SCAN+rVV10": -4.4, "CCSD(T) on a cluster": -7.0, "HSE06-D3(BJ)": -5.7, "rev-vdW-DF2": -3.4, "RPBE": -6.3, "ωB97M-V on a cluster": -6.3}, "spread_in_decades": 3.6}]}, {"of": "Backwards from the path's end over the saddle. The molecule can desorb instead, so this doesn't rank gases by how readily they react.", "rates": [{"celsius": 100, "log10_per_second": {"r²SCAN+rVV10": -11.2, "CCSD(T) on a cluster": -16.0, "HSE06-D3(BJ)": -13.4, "rev-vdW-DF2": -9.0, "RPBE": null, "ωB97M-V on a cluster": -14.8}, "spread_in_decades": 7.0}, {"celsius": 200, "log10_per_second": {"r²SCAN+rVV10": -6.7, "CCSD(T) on a cluster": -10.5, "HSE06-D3(BJ)": -8.4, "rev-vdW-DF2": -4.9, "RPBE": null, "ωB97M-V on a cluster": -9.5}, "spread_in_decades": 5.6}, {"celsius": 300, "log10_per_second": {"r²SCAN+rVV10": -3.7, "CCSD(T) on a cluster": -6.8, "HSE06-D3(BJ)": -5.2, "rev-vdW-DF2": -2.2, "RPBE": null, "ωB97M-V on a cluster": -6.0}, "spread_in_decades": 4.6}, {"celsius": 400, "log10_per_second": {"r²SCAN+rVV10": -1.7, "CCSD(T) on a cluster": -4.3, "HSE06-D3(BJ)": -2.9, "rev-vdW-DF2": -0.4, "RPBE": null, "ωB97M-V on a cluster": -3.6}, "spread_in_decades": 3.9}]}]}, "notes": ["HSE06-D3(BJ)'s exact exchange is on VASP's coarser grid (PRECFOCK = Fast). "], "states": {"about": "All of these are r²SCAN+rVV10's, unless a key names another method. An atom's number is its place in the cell, and a bonded neighbour is any atom within about 1.3 times the sum of the covalent radii, which at a saddle can be a mere contact. Energies count from the surface before the step, with any arriving gas far away. An imaginary wavenumber is from DFT's curvature along a direction that the optimiser's model gave, so its size is roughly a lower limit. Stiff vibrations are the harmonic ones above 1300 cm⁻¹, of the atoms around the reacting bonds alone. A slab's gap and edges are those of the whole thin slab at its k-points, surface states and underside included, so they aren't the material's own. Where a molecule has no bound empty level, its LUMO is a state of its box. The dipole is the whole cell's, and is positive where its positive end is on top. Bader's charges are from VASP's smooth valence density, in basins that critic2 found, and in tests lay up to 0.23 e from those of our DFT code (about 6% of Si's, and 10% of H's). ", "in_order": [{"state": "the surface before the step", "is": "a minimum", "energy_eV": 0.0, "lengths_Å": {"H99–O109": 5.84, "P101–O96": 4.01, "H97–O98": 2.89, "O98–H99": 0.98, "P101–O109": 1.57, "O96–H97": 0.97}, "stiff_vibrations_per_cm": [1466, 1487, 1488, 3036, 3122, 3160, 3499, 3727], "bonded_neighbours_Å": {"O96": "H97 0.97, Si72 1.63", "H97": "O96 0.97", "O98": "H99 0.98, Si74 1.60", "H99": "O98 0.98", "P101": "O102 1.47, O104 1.56, O109 1.57, O100 1.58", "O109": "C108 1.45, P101 1.57"}, "bader_charges_e": {"O96": -1.48, "H97": 0.69, "O98": -1.52, "H99": 0.72, "P101": 3.71, "O109": -1.34}, "gap_eV": {"r²SCAN+rVV10": 6.14, "HSE06-D3(BJ)": 7.28}, "band_edges_from_the_vacuum_eV": {"r²SCAN+rVV10": {"highest_filled": -7.75, "lowest_empty": -1.61}, "HSE06-D3(BJ)": {"highest_filled": -8.69, "lowest_empty": -1.41}}, "dipole_e_Å": -0.26}, {"state": "the path's start", "is": "a minimum", "energy_eV": 0.2, "lengths_Å": {"H99–O109": 2.21, "P101–O96": 3.53, "H97–O98": 1.79, "O98–H99": 0.97, "P101–O109": 1.57, "O96–H97": 0.97}}, {"state": "the saddle", "is": "a saddle", "energy_eV": 2.25, "lengths_Å": {"H99–O109": 1.34, "P101–O96": 1.91, "H97–O98": 1.27, "O98–H99": 1.1, "P101–O109": 1.76, "O96–H97": 1.16}, "angles_deg": {"O98–H99–O109": 152, "P101–O109–H99": 105, "O109–P101–O96": 82, "H97–O96–P101": 103, "H99–O98–H97": 84, "O96–H97–O98": 160}, "imaginary_wavenumber_per_cm": 808, "bonded_neighbours_Å": {"O96": "H97 1.16, Si72 1.66, P101 1.91", "H97": "O96 1.16", "O98": "H99 1.10, Si74 1.62", "H99": "O98 1.10", "P101": "O102 1.47, O104 1.60, O100 1.65, O109 1.76, O96 1.91", "O109": "C108 1.44, P101 1.76"}, "bader_charges_e": {"O96": -1.49, "H97": 0.67, "O98": -1.46, "H99": 0.68, "P101": 3.61, "O109": -1.25}, "gap_eV": {"r²SCAN+rVV10": 5.35, "HSE06-D3(BJ)": 6.49}, "dipole_e_Å": -0.22}, {"state": "the path's end", "is": "a minimum", "energy_eV": 0.48, "lengths_Å": {"H99–O109": 0.97, "P101–O96": 1.59, "H97–O98": 0.97, "O98–H99": 2.02, "P101–O109": 3.6, "O96–H97": 1.91}, "bonded_neighbours_Å": {"O96": "P101 1.59, Si72 1.66", "H97": "O98 0.97", "O98": "H97 0.97, Si74 1.61", "H99": "O109 0.97", "P101": "O102 1.46, O104 1.56, O100 1.58, O96 1.59", "O109": "H99 0.97, C108 1.42"}, "bader_charges_e": {"O96": -1.58, "H97": 0.69, "O98": -1.47, "H99": 0.64, "P101": 3.72, "O109": -1.2}, "gap_eV": {"r²SCAN+rVV10": 4.36, "HSE06-D3(BJ)": 5.5}, "dipole_e_Å": -0.59}, {"state": "the surface after the step", "is": "a minimum", "lengths_Å": {"P101–O96": 1.58, "H97–O98": 0.96, "O96–H97": 1.96}, "stiff_vibrations_per_cm": [1322, 3802], "bonded_neighbours_Å": {"O96": "P101 1.58, Si72 1.66", "H97": "O98 0.96", "O98": "H97 0.96, Si74 1.60", "P101": "O102 1.46, O104 1.57, O100 1.57, O96 1.58"}, "bader_charges_e": {"O96": -1.58, "H97": 0.68, "O98": -1.47, "P101": 3.72}, "gap_eV": {"r²SCAN+rVV10": 6.1, "HSE06-D3(BJ)": 7.23}, "band_edges_from_the_vacuum_eV": {"r²SCAN+rVV10": {"highest_filled": -7.73, "lowest_empty": -1.63}, "HSE06-D3(BJ)": {"highest_filled": -8.68, "lowest_empty": -1.44}}, "dipole_e_Å": -0.28}, {"state": "the leaving gas", "is": "a molecule of CH₄O", "lengths_Å": {"H99–O109": 0.96}, "stiff_vibrations_per_cm": [1368, 1468, 1486, 1501, 2982, 3037, 3108, 3797], "bonded_neighbours_Å": {"H99": "O109 0.96", "O109": "H99 0.96, C108 1.42"}, "bader_charges_e": {"H99": 0.6, "O109": -1.16}, "homo_lumo_gap_eV": {"r²SCAN+rVV10": 6.39, "HSE06-D3(BJ)": 7.05}}]}, "structures": {"about": "Positions in Å of the reacting groups and the atoms that hold them, with the vacuum along +z. The slab is periodic in its plane, so two bonded atoms may be printed a cell apart. The minima and saddles are r²SCAN+rVV10's.", "the path's start": "Si72 8.22 6.47 14.72; Si74 7.53 1.76 14.85; O96 8.38 5.16 15.63; H97 7.76 4.41 15.66; O98 7.61 2.71 16.17; H99 8.48 2.74 16.60; O100 11.27 5.56 16.06; P101 11.60 4.19 16.72; O102 12.13 3.20 15.78; O104 12.53 4.56 17.93; C108 9.64 4.56 18.41; O109 10.28 3.71 17.43; H110 9.46 5.55 17.99; H111 8.69 4.09 18.65; H112 10.28 4.62 19.30", "the saddle": "Si72 8.32 6.46 14.69; Si74 7.43 1.91 14.80; O96 8.64 5.08 15.56; H97 7.92 4.17 15.57; O98 7.38 3.08 15.92; H99 7.92 3.25 16.87; O100 11.03 5.44 15.85; P101 10.00 4.58 16.80; O102 10.46 3.21 16.52; O104 10.32 5.44 18.10; C108 7.68 4.95 18.36; O109 8.59 4.03 17.72; H110 7.41 5.77 17.69; H111 6.79 4.38 18.61; H112 8.15 5.34 19.26", "the path's end": "Si72 8.30 6.47 14.69; Si74 7.35 1.85 14.84; O96 8.64 5.08 15.53; H97 7.38 3.71 16.01; O98 7.12 2.79 16.13; H99 7.65 2.81 18.09; O100 11.11 5.39 15.76; P101 9.88 4.68 16.44; O102 10.08 3.25 16.57; O104 9.58 5.49 17.74; C108 6.62 4.24 18.89; O109 7.68 3.29 18.93; H110 6.81 5.03 18.15; H111 5.66 3.77 18.67; H112 6.57 4.71 19.87"}, "run_times": ["search for the lowest product with the learned potential PET-MAD and D3(BJ), 2 runs (112 to 118 atoms): 747 to 868 s each on 16 vCPUs (AMD EPYC).", "first guesses at the step's saddles with the learned potential PET-MAD and D3(BJ), 2 runs (112 to 118 atoms): 684 to 833 s each on 16 vCPUs (AMD EPYC).", "relaxations with a learned potential, and not DFT, 2 runs (106 to 112 atoms): 32 to 73 s each on one shared H100.", "checks of the proposed structures with the learned potential PET-MAD and D3(BJ), 3 runs (112 to 118 atoms): 55 to 112 s each on 8 vCPUs (AMD EPYC, Intel Xeon).", "search for the step's paths with the learned potential PET-MAD and D3(BJ) (112 atoms): 4,320 s on 16 vCPUs (Intel Xeon).", "searches for saddles and their ends with a learned potential, and not DFT, 3 runs (112 atoms): 44 to 431 s each on one shared H100.", "single points of a molecule or a capped cluster in HSE06-D3(BJ), ωB97M-V, r²SCAN+rVV10, in a triple-zeta basis, in PySCF, 5 runs (6 to 23 atoms): 19 to 214 s each on 8 vCPUs (AMD EPYC, Intel Xeon).", "CCSD(T) of a molecule or a capped cluster in a triple-zeta basis, with MP2 in a quadruple-zeta one, in PySCF, 4 runs (17 to 23 atoms): 482 to 2,027 s each on 16 vCPUs (AMD EPYC).", "CCSD(T) of a molecule or a capped cluster in a triple-zeta basis, with MP2 in a quadruple-zeta one, in PySCF (6 atoms): 13 s on 8 vCPUs (Intel Xeon)."]}